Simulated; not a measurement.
{"formula": "ZrIrBi", "space_group": "F-43m", "property": "lattice thermal conductivity", "of": {"temperature_K": 600}, "method": {"name": "the phonons' Boltzmann equation with three-phonon, four-phonon and isotope scattering, and wave-like tunnelling between branches, on forces from r²SCAN", "program": "The DFT code, phono3py 4.13 and FourPhonon 1.3, with our own scripts for the force constants", "known_error": "In our test of r²SCAN near 300 K on 44 crystals that are bonded in three dimensions, it lay typically 13% above single crystals' measured values and 50% above polycrystals', and one in ten was off by a factor of 2."}, "notes": ["The crystal is taken as perfectly ordered, and any mixing of its elements on one kind of site, as in a solid solution, would usually lower the conductivity, and greatly if their masses differ widely.", "The conductivity is a mean over directions, for the perfect lattice as it is at 0 K, whether or not that survives to this temperature.", "The force constants were fitted to the forces in 78 randomly displaced supercells, with Born charges found by perturbation theory with r²SCAN.", "The strongest bonds set the cubic forces' share, which says little of a loosely held atom.", "The carriers' medians are weighted by the heat that each mode carries, and that of the free path needn't be the product of the other two. These medians follow whichever modes still carry the heat, so more scattering can raise them.", "Branches are counted from the lowest at each wavevector.", "The phonons' mesh has 4,913 wavevectors, and a listed mode's share of the heat is that of all its equivalent wavevectors together. The modes nearest Γ also stand for the longer waves that the mesh misses, so their shares, and those of the lowest frequencies, depend on the mesh.", "Tunnelling between branches is in the conductivity, and is left out of the shares of the heat and of the medians.", "The grains' walls are taken to scatter every phonon.", "Wavevectors q are in the reciprocal axes of the conventional cell.", "The vibrations are calculated without spin–orbit coupling, which can shift them with such heavy atoms.", "The remaining notes are on the crystal's structure and ground state.", "Without spin–orbit coupling, the gap in r²SCAN of a compound of Pb, Bi or Po can be far wider than the real one, as it is in PbTe and Bi₂Te₃.", "With spin–orbit coupling a gap in r²SCAN is usually too narrow, so it needn't be nearer the real one than the gap without."], "values": {"conductivity_W_per_m_K": 6.0, "isotopically_pure_conductivity_W_per_m_K": 6.0, "conductivity_in_100_nm_grains_W_per_m_K": 3.8, "frequency_below_which_heat_is_carried_in_100_nm_grains_cm-1": {"50%": 66, "90%": 127}, "percent_of_heat_by_the_lowest_three_branches_in_100_nm_grains": 89, "lattice_thermal_diffusivity_mm2_per_s": 3.2, "isochoric_heat_capacity_MJ_per_m3_K": 1.84, "heat_carriers": {"median_free_path_nm": 34, "median_speed_km_per_s": 2.2, "median_lifetime_ps": 13, "percent_of_heat_capacity_that_carries_half_the_heat": 2.0}, "frequency_below_which_heat_is_carried_cm-1": {"50%": 55, "90%": 101}, "percent_of_heat_by_frequency_cm-1": {"0 to 20": 14, "20 to 40": 21, "40 to 60": 21, "60 to 80": 22, "80 to 100": 11, "100 to 120": 3, "120 to 140": 3, "over 140": 4}, "percent_of_heat_by_branch": {"1": 26, "2": 34, "3": 34, "4": 3, "5": 1, "6": 1, "7 to 9": 2}, "modes_that_carry_the_most_heat": [{"branch": 3, "at": "q = (1/17, 1/17, 1/17)", "equivalent_wavevectors": 8, "frequency_cm-1": 23, "speed_km_per_s": 4.3, "lifetime_ps": 85, "percent_of_heat": 4.8}, {"branch": 2, "at": "q = (1/17, 1/17, 1/17)", "equivalent_wavevectors": 8, "frequency_cm-1": 12, "speed_km_per_s": 2.2, "lifetime_ps": 300, "percent_of_heat": 4.7}, {"branch": 1, "at": "q = (1/17, 1/17, 1/17)", "equivalent_wavevectors": 8, "frequency_cm-1": 12, "speed_km_per_s": 2.2, "lifetime_ps": 300, "percent_of_heat": 4.7}, {"branch": 3, "at": "q = (2/17, 0, 0)", "equivalent_wavevectors": 6, "frequency_cm-1": 26, "speed_km_per_s": 4.3, "lifetime_ps": 88, "percent_of_heat": 3.5}, {"branch": 3, "at": "q = (3/17, 1/17, 1/17)", "equivalent_wavevectors": 24, "frequency_cm-1": 43, "speed_km_per_s": 4.1, "lifetime_ps": 23, "percent_of_heat": 2.5}, {"branch": 3, "at": "q = (2/17, 2/17, 0)", "equivalent_wavevectors": 12, "frequency_cm-1": 37, "speed_km_per_s": 4.1, "lifetime_ps": 35, "percent_of_heat": 2.1}, {"branch": 2, "at": "q = (2/17, 0, 0)", "equivalent_wavevectors": 6, "frequency_cm-1": 14, "speed_km_per_s": 2.2, "lifetime_ps": 140, "percent_of_heat": 1.5}, {"branch": 1, "at": "q = (2/17, 0, 0)", "equivalent_wavevectors": 6, "frequency_cm-1": 14, "speed_km_per_s": 2.2, "lifetime_ps": 140, "percent_of_heat": 1.5}], "heat_capacity_weighted_anharmonic_linewidth_percent_of_frequency": 1.1, "cubic_forces_at_classical_thermal_displacements_percent_of_harmonic": 19, "four_phonon_percent_of_heat_carrying_phonons_scattering": 7, "tunnelling_percent_of_conductivity": 1}, "structure": {"cell": {"a": 6.443}, "sites": [["Zr", "4a", 0, 0, 0], ["Ir", "4c", 0.25, 0.25, 0.25], ["Bi", "4b", 0.5, 0.5, 0.5]], "relaxed_in": "r²SCAN", "starting_structure": "a calculated one, made by putting other elements into a structure from the Materials Project or the Crystallography Open Database and relaxing it with the learned potential PET-OMat"}, "ground_state": {"method": "r²SCAN", "program": "dft", "energy_above_hull_meV_per_atom": 0, "magnetic_order": "none"}, "notes_on_the_results": {"notes": ["The conductivity would be 9% higher without four-phonon scattering, and 1% lower in the relaxation-time approximation.", "Our own correction for the longest sound waves, which phono3py's mesh samples poorly, gives 10% of the conductivity.", "By the fitted force constants, the lowest optical mode at Γ is 147 cm⁻¹, with 55% of its kinetic energy on Bi and 43% on Ir; and the lowest mode of the waves that double the cell, at L, is 77 cm⁻¹, moving the atoms mostly across the wavevector, with 53% of its kinetic energy on Ir and 43% on Bi. A mode can be low because its atoms are heavy, so these shares needn't show which atom is held most loosely.", "A separate calculation of its harmonic spectrum, by frozen waves, found no imaginary mode at its own wavevectors."]}, "run_times": {"this_property": ["Drawing of randomly displaced supercells: 1 s on 4 vCPUs (Intel Xeon).", "r²SCAN single point, 76 runs: from 14 s (24 atoms, 2×2×2 k-mesh) to 40 s (27 atoms, 16 k-points) on 4 vCPUs (AMD EPYC), summing to 30 min.", "r²SCAN single point, 6 runs (30 atoms): from 14 s (16 k-points) to 30 s (3×3×3 k-mesh) on 16 vCPUs (AMD EPYC), summing to 2.0 min.", "r²SCAN DFPT permittivity and Born charges with their ground state (3 atoms, 8×8×8 k-mesh, further k-points of its own for the field's response): 27 s on 4 vCPUs (AMD EPYC).", "phono3py and FourPhonon, phonon Boltzmann transport with three-phonon scattering and randomly sampled four-phonon processes, after a fit of force constants to given forces (3 atoms, 4,913 three-phonon q-points): 97 s on 16 vCPUs (AMD EPYC).", "Together these used 3.0 vCPU-hours."]}}